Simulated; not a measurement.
{"step": "a step that breaks O82–Al149, Al150–O236 and O271–H273 and forms In22–O271, O82–Al176 and O114–H273, which the search gave in place of Zn–O + H₂O → Zn–OH + H–O", "site": "one of the stack's own Zn–O bonds", "place": "0.5 Å into the amorphous InGa₃Zn₂O₈ from interface 2, amorphous InGa₃Zn₂O₈ over amorphous Al₂O₃", "stack": "amorphous Al₂O₃ on amorphous InGa₃Zn₂O₈", "model": "The clean cell has 270 atoms and is 11.0 × 11.0 Å in the plane. It repeats 14 Å of amorphous InGa₃Zn₂O₈ and 11 Å of amorphous Al₂O₃, with no vacuum. The periodic stack has 14 Å of amorphous InGa₃Zn₂O₈ and 11 Å of amorphous Al₂O₃, with two abrupt interfaces and no hydrogen. Both glasses were melted and quenched together, with walls to keep their cations from mixing, on the learned potential NEP89, and then annealed on the learned potential PET-MAD, while a restraint kept the layers from polarising along the normal. This one was chosen from 8 that r²SCAN relaxed, by their energies, gaps, built-in fields and odd coordinations. It was quenched as InGaZnO₄, and Ga then replaced half of the In, evenly in depth and on the sites with fewer neighbours. r²SCAN aged it by keeping whichever of 1022 local disturbances lowered it, and relaxed its atoms and its period at a fixed area. The glass rearranged on that replacement, with atoms moving by up to 2.2 Å, so a site may have other neighbours than in the InGaZnO₄ stack. It is one model of many possible local structures.", "method": "Plane-wave PAW DFT in our DFT code, with waves that fade out about a cutoff of 510 eV and end at 561, the one k-point (¼, ¼, ¼) and 0.01 eV of Gaussian smearing. A model of springs sketched routes for this step, with its possible partners and the sides from which they meet. A learned potential followed those, and proposed 2 routes. The meta-GGA r²SCAN took a single point at each one's top, and relaxed the ends of each, with all atoms free in a fixed lattice. It ran a climbing-image nudged elastic band of five inner images on 2 of them, and the one with about the lowest top is given, with a preference for the named bonds and for low ends. The screened hybrid HSE06 then relaxed that route's ends and band again. The values in the double range-separated hybrid HISS are single points on HSE06's structures. The values in r²SCAN+rVV10 and the GGA RPBE are single points on r²SCAN's structures. The periodic images of each stage's fitted dipole are removed by this study's own model of layered dielectrics. Every functional's start, top and end were solved with a search for lower electronic states. This is one step at one site of one model, and another mechanism can be lower. The energies have no vibrations, tunnelling or temperature.", "known_errors": "Against 10 measured activation energies of H₂'s reaction with dangling bonds and of the H's loss, with zero-point terms, HSE06 was 0.35 eV off on average (16% of their size). That missed our marks, but beat predicting no change between like cases. The others' mean misses were: HISS 0.36 eV (17%), r²SCAN 0.39 eV (18%). At the Si and Ge of a channel, its barriers counted from H₂ in the gas were on average 0.33 eV too low (21%), and its energies to free an H atom 0.48 eV too high (18%). Some of the measured barriers count from H₂ dissolved in the oxide, which could move that first error by 0.1 eV (6%) either way. Those are all in Si, SiGe, SiC or SiO₂, and no other material's, passivant's or step's energy was checked. In 162 cases drawn at random, a wider search from another seed found a top over 0.1 eV lower in r²SCAN for 11, by up to 1.05 eV (65% of its barrier). In 124 cases, VASP's r²SCAN barrier on the same structures differed by 0.01 eV on average (0.9%).", "notes": ["The path was begun for the named step, so a more direct one between these ends can be much lower.", "In HSE06 and r²SCAN no part of the molecule ends on the bond's own Zn46.", "The two paths differ in whether O82–Al149, Al150–O236 and O82–Al176 change, so some of the functionals' spread may come from that."], "conventions": "The reaction energy is the end's less the start's. Each is this route's own local minimum, with the reactants or the products side by side, and their lowest form can lie well under it. Atoms keep their numbers in the clean stack, but for added ones and the site's own H, which follow those, and z runs across the layers. Each near atom is given in one periodic image, so a bond may cross the cell's edge. An IAO charge is an atom's charge in our DFT code's intrinsic atomic orbitals.", "bonds_in_HSE06": {"broken": ["O82–Al149", "Al150–O236", "O271–H273"], "formed": ["In22–O271", "O82–Al176", "O114–H273"]}, "reverse_barrier_eV": {"HSE06": 0.28, "HISS": 0.25, "r²SCAN": 0.3, "r²SCAN+rVV10": 0.31, "RPBE": 0.4}, "eV over the neutral site alone and H₂O in the gas": {"start": {"HSE06": 0.35, "HISS": 0.22, "r²SCAN": 0.03, "r²SCAN+rVV10": -0.25, "RPBE": 1.16}, "top": {"HSE06": 0.88, "HISS": 0.75, "r²SCAN": 0.56, "r²SCAN+rVV10": 0.29, "RPBE": 1.75}, "end": {"HSE06": 0.6, "HISS": 0.51, "r²SCAN": 0.25, "r²SCAN+rVV10": -0.03, "RPBE": 1.35}}, "agreement_of_the_functionals": {"spread_of_the_barrier": "0.06 eV, or 11% of HSE06's barrier", "all_give_the_reaction_energy_one_sign": true}, "paths": {"HSE06": {"distance_along_it_angstrom": [0.0, 0.67, 1.39, 2.04, 2.64, 3.44, 4.22], "uncorrected_energy_eV": [0.0, 0.06, 0.38, 0.5, 0.53, 0.3, 0.26], "lengths_angstrom": {"In22–O271": [2.8, 2.71, 2.6, 2.47, 2.34, 2.28, 2.3], "Zn46–O114": [2.78, 2.93, 3.02, 3.06, 3.11, 3.12, 3.13], "Zn46–O271": [3.45, 3.46, 3.45, 3.37, 3.27, 3.44, 3.68], "O82–Al149": [2.13, 2.52, 2.54, 2.55, 2.56, 2.57, 2.57], "O82–Al176": [2.51, 2.18, 2.16, 2.15, 2.15, 2.14, 2.14], "O114–H273": [2.58, 2.48, 1.91, 1.54, 1.22, 0.97, 0.96], "Al150–O236": [2.27, 2.44, 2.5, 2.5, 2.51, 2.59, 2.62], "O271–H273": [0.99, 0.98, 0.97, 1.0, 1.16, 1.75, 2.01]}}, "r²SCAN": {"distance_along_it_angstrom": [0.0, 0.77, 1.61, 2.28, 2.85, 3.45, 3.96], "uncorrected_energy_eV": [0.0, 0.19, 0.5, 0.52, 0.32, 0.24, 0.22], "lengths_angstrom": {"In22–O271": [2.75, 2.63, 2.49, 2.35, 2.3, 2.26, 2.28], "Zn46–O114": [2.73, 3.0, 3.03, 3.08, 3.09, 3.12, 3.14], "Zn46–O271": [3.43, 3.44, 3.38, 3.28, 3.4, 3.52, 3.69], "O114–H273": [2.58, 2.24, 1.62, 1.25, 0.99, 0.97, 0.97], "O271–H273": [1.0, 0.97, 1.0, 1.15, 1.63, 1.91, 2.11]}}}, "hydrogen's_vibrations_in_r²SCAN": {"moving_atoms_with_all_others_held": ["H273"], "harmonic_modes_per_cm": {"start": [812, 1352, 3015], "top": [587, 1321, 1732], "end": [517, 1032, 3615]}, "note": "The top's unstable mode needs atoms that are held here, so it isn't among these, and the top's zero-point term keeps a mode too many.", "zero_point_energy_to_add_eV": {"barrier": {"H": -0.095, "D": -0.067}, "reverse_barrier": {"H": -0.094, "D": -0.067}, "reaction_energy": {"H": -0.001, "D": -0.001}}}, "electrons_in_HSE06": {"gap of amorphous InGa₃Zn₂O₈, eV": 2.86, "start": {"iao_charges": {"O271": -0.67, "H272": 0.37, "H273": 0.38, "Zn46": 1.54, "O114": -0.91}, "localised orbitals over the valence edge of amorphous InGa₃Zn₂O₈": [{"eV": -0.26, "spin": "both", "filling": 1.0, "largest_shares": {"O114": 0.37, "O199": 0.06}}]}, "top": {"iao_charges": {"O271": -0.71, "H272": 0.38, "H273": 0.36, "Zn46": 1.53, "O114": -0.83}}, "end": {"iao_charges": {"O271": -0.78, "H272": 0.38, "H273": 0.37, "Zn46": 1.53, "O114": -0.72}}}, "ends_in_HSE06": {"start": [{"atom": "O271", "bonds_angstrom": {"H272": 0.985, "H273": 0.99, "Al181": 1.994}, "bond_angles_degrees": [102.5, 117.9, 120.2]}, {"atom": "H272", "bonds_angstrom": {"O271": 0.985}}, {"atom": "H273", "bonds_angstrom": {"O271": 0.99}}, {"atom": "Zn46", "bonds_angstrom": {"O92": 1.975, "O65": 1.986, "O77": 2.001, "O128": 2.072}, "bond_angles_degrees": [79.7, 85.7, 106.6, 110.4, 110.5, 159.8]}, {"atom": "O114", "bonds_angstrom": {"Al181": 1.754, "Ga28": 1.783}, "bond_angles_degrees": [136.8]}], "end": [{"atom": "O271", "bonds_angstrom": {"H272": 0.967, "Al181": 1.908, "In22": 2.299}, "bond_angles_degrees": [106.4, 109.2, 138.8]}, {"atom": "H272", "bonds_angstrom": {"O271": 0.967}}, {"atom": "H273", "bonds_angstrom": {"O114": 0.962}}, {"atom": "Zn46", "bonds_angstrom": {"O92": 1.955, "O65": 1.96, "O128": 1.972, "O77": 2.04}, "bond_angles_degrees": [83.4, 85.5, 113.4, 113.7, 119.7, 144.8]}, {"atom": "O114", "bonds_angstrom": {"H273": 0.962, "Al181": 1.877, "Ga28": 1.893}, "bond_angles_degrees": [94.9, 101.2, 135.3]}]}, "near_atoms_in_HSE06_angstrom": {"start": {"H273": [-1.2, 0.86, 0.39], "O271": [-1.48, -0.09, 0.32], "O114": [0.84, -0.26, -0.74], "H272": [-2.46, -0.02, 0.34], "Al181": [-0.59, -1.23, -1.05], "O77": [1.87, 0.99, 1.28], "In22": [0.13, 0.45, 2.54], "Ga28": [2.44, -0.5, 0.0], "O65": [-0.64, 2.01, 1.32], "Zn46": [0.93, 2.37, 0.17], "O208": [-1.68, -0.43, -2.26], "O67": [0.09, -1.58, 2.28], "O135": [-1.67, -2.49, -0.32], "O136": [-2.06, 2.32, -1.34], "O194": [0.4, -2.41, -2.18], "Ga34": [-1.58, -2.22, 2.43], "O92": [0.41, 3.43, -1.41], "O214": [3.2, -1.91, -1.27], "Al177": [2.07, -2.06, -2.65], "O109": [-3.89, 0.64, 0.89], "O267": [2.01, -0.49, -3.53], "O256": [-3.26, -1.74, 1.83], "Ga35": [-3.37, 0.37, 2.63], "Zn55": [-3.66, 2.22, -0.23], "Ga32": [-3.74, -2.33, 0.06], "Ga19": [-1.13, 3.67, 1.79], "O128": [1.78, 4.2, 0.66], "O236": [-0.82, -0.85, -4.89], "Al150": [-0.72, 0.46, -6.74], "Al176": [5.08, -5.19, -7.9], "O82": [4.67, -5.23, -10.37], "Al149": [3.97, -5.47, -12.37]}, "top, those over 0.1 Å from the start": {"H273": [0.0, 0.0, 0.0], "O271": [-1.04, -0.11, 0.5], "O114": [0.85, -0.4, -0.78], "H272": [-1.54, 0.67, 0.25], "Al181": [-0.58, -1.42, -1.17], "O77": [1.82, 0.99, 1.18], "In22": [0.03, 0.46, 2.49], "O65": [-0.64, 2.16, 1.44], "Zn46": [0.88, 2.52, 0.26], "O67": [0.13, -1.6, 2.47], "O194": [0.43, -2.5, -2.24], "Ga19": [-1.15, 3.81, 1.85], "O236": [-0.82, -0.95, -4.74], "Al176": [5.07, -5.2, -8.01], "O82": [4.71, -5.27, -10.12], "Al149": [3.88, -5.49, -12.53]}, "end, those over 0.1 Å from the start": {"H273": [0.47, 0.36, -0.33], "O271": [-1.06, -0.51, 0.64], "O114": [0.89, -0.32, -0.87], "H272": [-1.88, -0.03, 0.5], "Al181": [-0.66, -1.38, -1.01], "O77": [1.82, 0.98, 1.13], "In22": [0.06, 0.4, 2.43], "Ga28": [2.56, -0.5, 0.0], "Zn46": [0.89, 2.59, 0.28], "O208": [-1.74, -0.42, -2.07], "O67": [0.19, -1.65, 2.7], "O135": [-1.83, -2.64, -0.54], "Ga34": [-1.56, -2.1, 2.47], "O128": [1.78, 4.31, 0.65], "O236": [-0.82, -0.95, -4.63], "Al176": [5.08, -5.19, -8.0], "O82": [4.72, -5.26, -10.11], "Al149": [3.89, -5.49, -12.53]}}, "other_routes_in_r²SCAN": ["Its top lies 0.12 eV over the given one's."], "run_times": ["r²SCAN relaxation in our DFT code (270 atoms): 85 s on 16 vCPUs (AMD EPYC).", "r²SCAN single point with a search for lower states in our DFT code, 4 runs (270 to 273 atoms): 126 to 214 s each on 16 vCPUs (AMD EPYC, Intel Xeon).", "sketches of the reaction's routes from a model of springs: 4 s on 2 vCPUs (AMD EPYC).", "searches for saddles and their ends with a learned potential, and not DFT (273 atoms): 53 s on one shared H100.", "r²SCAN single point in our DFT code, 2 runs (273 atoms): 60 to 65 s each on 16 vCPUs (AMD EPYC).", "r²SCAN relaxation of a reaction's end in our DFT code, 4 runs (273 atoms): 92 to 228 s each on 16 vCPUs (AMD EPYC, Intel Xeon).", "r²SCAN elastic band in our DFT code, 2 runs (273 atoms): 650 to 1,445 s each on 16 vCPUs (AMD EPYC, Intel Xeon).", "HSE06 relaxation in our DFT code (270 atoms): 25 s on one H200.", "HSE06 single point with a search for lower states in our DFT code (270 atoms): 588 s on 32 vCPUs (AMD EPYC).", "HSE06 relaxation of a reaction's end in our DFT code (273 atoms): 464 s on 16 vCPUs (Intel Xeon).", "HSE06 relaxation of a reaction's end in our DFT code (273 atoms): 19 s on one H200.", "HSE06 elastic band in our DFT code (273 atoms): 88 s on one H200.", "HSE06 single point with a search for lower states in our DFT code, 3 runs (273 atoms): 34 to 38 s each on one H200.", "HISS single point with a search for lower states in our DFT code, 3 runs (273 atoms): 49 to 52 s each on one H200.", "HISS single point with a search for lower states in our DFT code (270 atoms): 559 s on 32 vCPUs (AMD EPYC).", "RPBE single point with a search for lower states in our DFT code, 4 runs (270 to 273 atoms): 96 to 161 s each on 16 vCPUs (AMD EPYC, Intel Xeon).", "r²SCAN+rVV10 single point with a search for lower states in our DFT code, 4 runs (270 to 273 atoms): 147 to 260 s each on 16 vCPUs (AMD EPYC, Intel Xeon).", "r²SCAN displacements of hydrogen in our DFT code, 3 runs (273 atoms): 150 to 203 s each on 16 vCPUs (AMD EPYC, Intel Xeon)."]}